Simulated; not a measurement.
{"formula": "Pd2Zn2In", "space_group": "P4/mbm", "property": "Bader charges", "method": {"name": "r²SCAN, with Bader's analysis of the density", "program": "our DFT code", "known_error": "In our tests on over 100 crystals, our DFT code's and VASP's mean charges of an element differed by 0.01 e in the median, and by about 0.3 e at most, in perchlorates, where our DFT code's match a calculation with all the electrons."}, "notes": ["A Bader charge is not an oxidation state: in a salt it's usually smaller, and in an alloy it also counts how the atoms share the space.", "Our own script averages the atoms' charges, and gives any maximum of the density on a bond between two like atoms of a non-metal or metalloid to those atoms.", "Electrons between the atoms, as in an electride, count as an atom's unless the density has a maximum there."], "values": {"mean_charges_e": {"Pd": -0.55, "Zn": 0.32, "In": 0.45}, "mean_basin_volumes_Å3": {"Pd": 18.0, "Zn": 12.0, "In": 18.2}}, "structure": {"cell": {"a": 7.247, "c": 2.976}, "sites": [["Pd", "4g", 0.1701, 0.6701, 0], ["Zn", "4h", 0.3754, 0.8754, 0.5], ["In", "2b", 0, 0, 0.5]], "relaxed_in": "r²SCAN", "starting_structure": "a calculated one from the Alexandria database"}, "ground_state": {"method": "r²SCAN", "program": "our DFT code", "energy_above_hull_meV_per_atom": 90, "magnetic_order": "none"}, "run_times": {"this_property": ["Our DFT code, r²SCAN single point with Bader charges (10 atoms, 550 k-points): 41 s on 4 vCPUs (Intel Xeon)."]}}